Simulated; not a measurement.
{"subject": "Diffusion of one Cr adatom on monolayer 1T-HfS₂", "series": ["Adatoms on monolayer 1T-HfS₂, in which the adatom changes", "Cr adatoms on free-standing monolayers, in which the monolayer changes"], "substrate": "The cell has Hf₁₆S₃₂ and one adatom, in 14.53 × 14.53 Å at 60°, and is 18.4 Å high. The sheet is free-standing, with no atom held, and its unstrained r²SCAN+rVV10 lattice constant is 3.634 Å. The clean slab was relaxed in each semilocal method, also from one random shake, which found nothing lower by over 0.02 eV.", "method": {"r²SCAN+rVV10": "Plane-wave PAW in the DFT code, with a cutoff of 510 eV (the middle of a smooth one), 2 × 2 k-points centred on Γ, Gaussian smearing of 0.01 eV extrapolated to zero, and a dipole correction. Spin is collinear, with a free moment. Each site and saddle is converged to 0.03 eV/Å on DFT's own forces, and each saddle's DFT curvature along its path is negative or nearly zero, unless a doubt says otherwise. Forces had an SCF tolerance of 1e-6 eV an atom, which is looser than the default. Each energy had the default, and the program's search for lower electronic states.", "rev-vdW-DF2": "Converged in the same way at its own lattice constant (-0.1%), with a cutoff of 420 eV. Its points began at r²SCAN+rVV10's, and it had no search of its own for other sites or paths.", "PBEsol": "Converged in the same way at its own lattice constant (-1.0%), with a cutoff of 420 eV. Its points began at r²SCAN+rVV10's, and it had no search of its own for other sites or paths.", "HSE06+D3(BJ)": "Single points on r²SCAN+rVV10's structures, at 420 eV, with the search for lower electronic states. D3 has its published weights, under which its coefficients can jump along a path, so the barriers are HSE06's without it. Only each route's highest saddle was repeated.", "search": "The learned potential PET-OMat-S v1.0.0, corrected to this case's 12 r²SCAN+rVV10 points, proposed the structures. From 8 unlike places it found 2 sites and traced 2 paths between sites. Exchange with the surface's atoms isn't covered. Every energy here is DFT's, but which sites a saddle joins, and the stability of each point in other directions, rest on that corrected potential.", "left_out": "The energies have no zero-point or thermal part, and no spin–orbit coupling. The cell is neutral, and the surface has no defects but those named."}, "known_errors": ["Against 87 measured barriers on flat faces, mostly of metals, r²SCAN+rVV10's median error is 26% (0.08 eV), more often too high than too low, which misses our mark of 20%. Between cases that share an adatom or a substrate and differ by over 0.1 eV, it has the right order in 169 of 186 pairs, with a mean error of 47% of the mean difference. The measurements have errors too, and those of different laboratories sometimes differ severalfold. Only 9 of them aren't on metals (Ge(001), Si(001), TiO2(110), graphene), and there the median error is 31% (0.09 eV), or 26% in PBEsol.", "Against 26 measured adsorption energies of metal atoms, nearly all on metals, r²SCAN+rVV10's median error is 26% (0.53 eV; always guessing the measured median gives 15%), and it binds too strongly in 21. That misses our mark of 10%.", "A harder search from other starts, begun on another potential, was made for 10 random cases of this sort. It changed 1 of 8 barriers by over 0.03 eV (+0.03 eV), and 1 more had a value in only one of the searches. Rearranged structures are only met by chance, and it met one over 0.1 eV below the usual search's lowest in none of those cases. In one its lowest site was 0.4 eV (15%) higher.", "In 5 random cases on sheets, a wider cell changed barriers by a mean of 0.01 eV (2% of their mean size) and at most 0.02 eV, and adsorption energies by a mean of 0.03 eV (1% of their mean size) and at most 0.08 eV. In 1 case the larger cell gave no barrier."], "meanings": "An adsorption energy is from the clean slab and the free atom, and is negative where the atom binds. A barrier for hopping is the highest saddle on the lowest route that was found from the adatom's lowest site to a copy of it, less that site's energy. A structure counts as rearranged, and not as a site, if an atom of the slab has left its place, or if the adatom lies over 2 Å below where it would touch the slab from above (by covalent radii).", "doubts": ["Some of these results are doubtful; see the notes after them."], "energies_eV": {"barrier for hopping, in the easiest direction": {"r²SCAN+rVV10": 0.554, "HSE06": 0.38}, "adsorption energy": {"r²SCAN+rVV10": -2.424, "HSE06+D3(BJ)": -2.315}}, "agreement_between_methods": ["The barrier for hopping spans 0.439 eV among these 4 methods, or 73% of their mean size.", "The adsorption energy spans 0.865 eV among these 4 methods, or 33% of their mean size.", "They agree on the sign of each energy that more than one of them gives."], "rates_per_second": {"about": "At 25, 100, 250 and 400 °C, for crossing one copy of that saddle from the site that its barrier counts from, by transition-state theory with no tunnelling or recrossing. Every method takes r²SCAN+rVV10's prefactors, which treat the adatom alone, on a held slab, as a quantum harmonic oscillator. The prefactors haven't been checked against measurements, and an error of 0.1 eV in a barrier changes a rate 49-fold at 25 °C and 5.6-fold at 400 °C.", "hopping, in the easiest direction": {"prefactor": "4.9e12, 4.9e12, 4.8e12, 4.8e12 (from vibrations of 4.2, 5.8 and 5.9 THz at the site, and 4.9 and 6.1 THz across the saddle)", "r²SCAN+rVV10": "2.1e3, 1.6e5, 2.2e7, 3.4e8", "rev-vdW-DF2": "6.4e1, 9.8e3, 3.0e6, 7.3e7", "PBEsol": "7.1e-2, 4.2e1, 6.2e4, 3.6e6", "HSE06": "1.9e6, 3.6e7, 1.1e9, 6.9e9", "fastest_over_slowest": "2.6e7, 8.5e5, 1.7e4, 1.9e3"}}, "routes_in_r²SCAN+rVV10": {"barrier for hopping, in the easiest direction": "Routes of this height span the whole plane. On the corrected potential one of them has 2 moves, of 2.1 and 2.1 Å, and advances by (1.8, 3.2) Å."}, "sites_and_saddles_in_r²SCAN+rVV10": {"lowest site": {"place": "the site above a chalcogen of the lower plane", "nearest_neighbours_A": "1 S at 2.33, 2 S at 2.34, 2 Hf at 3.19, 1 Hf at 3.20", "height_over_the_clean_slab's_outermost_atom_A": 0.92, "most_displaced_atom_of_the_slab": "S, by 0.08 Å", "adatom's_Bader_charge_e": 0.97, "adatom's_Hirshfeld_moment_muB": 4.01, "cell's_moment_muB": 4.0, "atoms_around_the_adatom_A": "Cr 0.00 0.00 0.00; S 1.88 -1.08 -0.87; S -1.88 -1.08 -0.87; S 0.00 2.17 -0.87; Hf 0.00 -2.13 -2.38; Hf 1.85 1.07 -2.38; Hf -1.85 1.07 -2.38; S 0.00 0.00 -3.76"}, "saddle of the hop": {"energy_over_the_lowest_site_eV": 0.554, "place": "1.0 Å from the site above Hf", "nearest_neighbours_A": "2 S at 2.33, 1 Hf at 3.05", "height_over_the_clean_slab's_outermost_atom_A": 1.34, "most_displaced_atom_of_the_slab": "Hf, by 0.11 Å", "adatom's_Bader_charge_e": 0.9, "adatom's_Hirshfeld_moment_muB": 4.4, "cell's_moment_muB": 4.01, "adatom's_rough_share_of_the_motion_along_the_path": 0.94}, "other site 1": {"energy_over_the_lowest_site_eV": 0.302, "place": "the site above Hf", "nearest_neighbours_A": "3 S at 2.42, 1 Hf at 2.91", "height_over_the_clean_slab's_outermost_atom_A": 1.22, "most_displaced_atom_of_the_slab": "Hf, by 0.25 Å", "adatom's_Bader_charge_e": 0.94, "adatom's_Hirshfeld_moment_muB": 4.28, "cell's_moment_muB": 4.5, "atoms_around_the_adatom_A": "Cr 0.00 0.00 0.00; S 1.80 1.04 -1.24; S -1.80 1.04 -1.24; S 0.00 -2.08 -1.24; Hf 0.00 0.00 -2.91; S 3.61 -2.09 -1.21; S -3.61 -2.09 -1.21; S 0.00 4.17 -1.21"}}, "clean_surface": {"band_edges_on_a_Γ_centred_3x3_mesh_from_the_vacuum_eV": {"r²SCAN+rVV10": [-6.71, -5.08], "HSE06+D3(BJ)": [-7.02, -4.89]}, "the_same_at_the_k_points_of_the_adatom's_runs,_which_can_miss_the_edges": {"r²SCAN+rVV10": [-6.71, -5.08], "HSE06+D3(BJ)": [-7.02, -4.89]}}, "free_atom": {"moment_muB": {"r²SCAN+rVV10": 6.0, "rev-vdW-DF2": 6.0, "PBEsol": 6.0, "HSE06+D3(BJ)": 6.0}}, "notes_on_the_results": {"doubts": ["In r²SCAN+rVV10 the lowest site, saddle of the hop and other site 1 have partly filled or nearly touching levels, so the energy and moment there may depend on the cell and the k-mesh, and no polaron was sought.", "For the lowest site and saddle of the hop, the program warned in HSE06+D3(BJ) of excitonic instability.", "For the lowest site, the program warned in HSE06+D3(BJ) of small band overlap.", "For the lowest site and saddle of the hop, the program warned in HSE06+D3(BJ) that the state's uneven filling of the k-points may be an artefact of exact exchange.", "In HSE06+D3(BJ) the lowest site and saddle of the hop have partly filled or nearly touching levels, so the energy and moment there may depend on the cell and the k-mesh, and no polaron was sought."]}, "run_times": ["r²SCAN+rVV10 scan of a sheet's lattice constant in the DFT code (3 atoms): 15 s on 8 vCPUs (AMD EPYC).", "r²SCAN+rVV10 relaxation of a clean slab (48 atoms): 100 s on 16 vCPUs (AMD EPYC).", "search for sites and paths on the learned potential PET-OMat-S v1.0.0 (49 atoms): 43 s on 8 vCPUs (Intel Xeon).", "r²SCAN+rVV10 single points that steer the search in the DFT code, 3 runs (49 atoms): 13 to 19 s each on one H100.", "search for sites and paths on the learned potential PET-OMat-S v1.0.0, corrected to the DFT points so far, 2 runs (49 atoms): 89 to 118 s each on 8 vCPUs (AMD EPYC).", "r²SCAN+rVV10 points that settle a minimum, and its search for lower states, in the DFT code, 2 runs (49 atoms): 36 to 42 s each on one H100.", "r²SCAN+rVV10 points that settle a saddle, and its search for lower states, in the DFT code (49 atoms): 44 s on one H100.", "r²SCAN+rVV10 single point of a clean slab, with the search for lower states, in the DFT code (48 atoms): 133 s on 16 vCPUs (AMD EPYC).", "r²SCAN+rVV10 states of a free atom in the DFT code (1 atoms): 31 s on 8 vCPUs (AMD EPYC).", "r²SCAN+rVV10 single point of a clean slab, for its band edges, in the DFT code (48 atoms): 9 s on one H200.", "r²SCAN+rVV10 single points for the adatom's vibrations in the DFT code, 2 runs (49 atoms): 25 to 34 s each on one H100.", "rev-vdW-DF2 scan of a sheet's lattice constant in the DFT code (3 atoms): 22 s on 8 vCPUs (AMD EPYC).", "rev-vdW-DF2 relaxation of a clean slab, 2 runs (48 atoms): 21 to 74 s each on 16 vCPUs (AMD EPYC).", "rev-vdW-DF2 single point of a clean slab, with the search for lower states, in the DFT code (48 atoms): 48 s on 16 vCPUs (AMD EPYC).", "rev-vdW-DF2 states of a free atom in the DFT code (1 atoms): 19 s on 8 vCPUs (AMD EPYC).", "rev-vdW-DF2 points that settle a minimum, and its search for lower states, in the DFT code (49 atoms): 32 s on one H100.", "rev-vdW-DF2 points that settle a saddle, and its search for lower states, in the DFT code (49 atoms): 37 s on one H100.", "PBEsol scan of a sheet's lattice constant in the DFT code (3 atoms): 12 s on 8 vCPUs (AMD EPYC).", "PBEsol relaxation of a clean slab, 2 runs (48 atoms): 11 to 49 s each on 16 vCPUs (AMD EPYC).", "PBEsol single point of a clean slab, with the search for lower states, in the DFT code (48 atoms): 43 s on 16 vCPUs (AMD EPYC).", "PBEsol states of a free atom in the DFT code (1 atoms): 10 s on 8 vCPUs (AMD EPYC).", "PBEsol points that settle a minimum, and its search for lower states, in the DFT code (49 atoms): 39 s on one H100.", "PBEsol points that settle a saddle, and its search for lower states, in the DFT code (49 atoms): 42 s on one H100.", "HSE06+D3(BJ) single point of a clean slab, with the search for lower states, in the DFT code (48 atoms): 32 s on one H200.", "HSE06+D3(BJ) states of a free atom in the DFT code (1 atoms): 38 s on 8 vCPUs (AMD EPYC 9755).", "HSE06+D3(BJ) single point of a clean slab, for its band edges, in the DFT code (48 atoms): 13 s on one H200.", "HSE06+D3(BJ) single points, with the search for lower states, in the DFT code (49 atoms): 79 s on one H100."]}